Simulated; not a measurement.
{"formula": "Zr2TiC3", "space_group": "P-3m1", "property": "Bader charges", "method": {"name": "r²SCAN, with Bader's analysis of the density", "program": "our DFT code", "known_error": "In our tests on over 100 crystals, our DFT code's and VASP's mean charges of an element differed by 0.01 e in the median, and by about 0.3 e at most, in perchlorates, where our DFT code's match a calculation with all the electrons."}, "notes": ["Sites are numbered by element in the order of the structure's list, and are given only where an element's atoms differ by 0.05 e or more.", "A Bader charge is not an oxidation state: in a salt it's usually smaller, and in an alloy it also counts how the atoms share the space.", "Our own script averages the atoms' charges, and gives any maximum of the density on a bond between two like atoms of a non-metal or metalloid to those atoms.", "Electrons between the atoms, as in an electride, count as an atom's unless the density has a maximum there."], "values": {"mean_charges_e": {"Zr": 1.98, "Ti": 1.8, "C": -1.92}, "charges_of_unlike_sites_e": {"C1": -1.98, "C2": -1.89}, "mean_basin_volumes_Å3": {"Zr": 11.2, "Ti": 8.4, "C": 13.9}}, "structure": {"cell": {"a": 3.253, "c": 7.93}, "sites": [["Zr", "2d", "1/3", "2/3", 0.3263], ["Ti", "1a", 0, 0, 0], ["C", "1b", 0, 0, 0.5], ["C", "2d", "1/3", "2/3", 0.8467]], "relaxed_in": "r²SCAN", "starting_structure": "a calculated one from the Open Quantum Materials Database"}, "ground_state": {"method": "r²SCAN", "program": "our DFT code", "energy_above_hull_meV_per_atom": 56, "magnetic_order": "none"}, "run_times": {"this_property": ["Our DFT code, r²SCAN single point with Bader charges (6 atoms, 1,125 k-points): 12 s on 4 vCPUs (AMD EPYC)."]}}